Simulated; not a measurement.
{"formula": "ScCu2Au", "space_group": "I4/mmm", "property": "Mössbauer parameters", "of": {"nucleus": "197Au"}, "method": {"name": "r²SCAN", "program": "dft", "known_error": "Those of linear gold(I) were 11 to 38% too small, and those of square-planar gold(III) up to 1.9 mm/s off, most of all where the measured one is near zero."}, "notes": ["Spin–orbit coupling is left out, which can move the gradients at and beside Au. In our tests it moved some heavy elements' by next to nothing, and Bi's in Bi₂Se₃ by over half.", "The line was fitted to shifts from −1.47 to +2.45 mm/s, so one outside that range may be further off."], "structure": {"cell": {"a": 4.013, "c": 7.505}, "sites": [["Sc", "2a", 0, 0, 0], ["Cu", "4d", 0, 0.5, 0.25], ["Au", "2b", 0, 0, 0.5]], "relaxed_in": "r²SCAN", "starting_structure": "a calculated one from the Alexandria database"}, "values": {"sites": {"Au": {"isomer_shift_mm_per_s": null, "quadrupole_splitting_mm_per_s": -0.99, "Vzz_1e21_V_per_m2": -9.35, "asymmetry": 0, "Vzz_axis": "along c"}}}, "ground_state": {"method": "r²SCAN", "program": "dft", "energy_above_hull_meV_per_atom": 85, "magnetic_order": "none"}, "notes_on_the_results": {"notes": ["The parameters are for atoms at rest. Velocities are for the γ ray of 77.3 keV. The splitting has the sign of eQVzz, for the ground level's tabulated quadrupole moment Q of +547 mb (Stone, IAEA, INDC(NDS)-0833, 2021).", "At Au the isomer shift comes out as +4.01 mm/s.", "By Löwdin's projections in the DFT code, Au's d orbitals hold 9.63 electrons, and dxy + dx²−y² − (dxz + dyz)/2 − dz² is −0.03, with z along the axis of Vzz. These counts move charge from anions to cations, so they compare only between sites with like neighbours, and to about 0.03 electron. A positive imbalance makes Vzz more positive, but uneven p orbitals, which aren't counted, often outweigh it.", "The isomer shift is against a source in Pt, from the density at the nucleus by a straight line that is fitted to the measured shifts of 12 sites. It misses those by nearly a fifth of their range, so the shift isn't given as a value."]}, "run_times": {"this_property": ["r²SCAN single point with electric field gradients (4 atoms, 18,000 k-points): 41 s on 4 vCPUs (Intel Xeon).", "r²SCAN single point with electric field gradients on a coarser k-mesh as a check (4 atoms, 6,400 k-points): 26 s on 4 vCPUs (Intel Xeon).", "r²SCAN single point (4 atoms, 3,456 k-points): 31 s on 4 vCPUs (Intel Xeon).", "Together these used 6.5 vCPU-minutes."]}}